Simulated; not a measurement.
{"series": "Ions by the loss of Br from SiClBrX2, in the gas", "what_changes": "the ligand X", "about": "These values are gathered from the members' own records, and the series may have further members that aren't given here. A pair of members is compared in the methods that have both. The methods disagree on it if two put it in opposite orders, each by more than any stated margin, and it's otherwise too close to tell if one is within that margin. Signs are counted likewise. A percentage is null where the mean size is within the margin. Agreement between methods doesn't show that they're right.", "quantities": [{"quantity": "the threshold at 0 K of dissociative attachment, with the electron on what is lost, in eV", "methods_and_checks": ["A threshold is the least energy that an electron has to bring for the parts at rest, with no barrier or resonance calculated, and a negative one means that the step gives out energy. Single points in PySCF, in a triple-zeta basis with diffuse functions (quadruple zeta for CCSD(T)), on ωB97X-D3(BJ) structures, with a shared spin–orbit shift and, unless the value is vertical, zero-point energy. A member may never have been made. Each ion has the lowest form that any start reached. Other isomers weren't searched for, and may lie lower. Thresholds of attachment aren't checked against measurements."], "members": [{"member": "e⁻ + SiH2ClBr → SiH2Cl + Br⁻ (X = H)", "ωB97M-V": 0.73, "PBE0-D3(BJ)": 0.65, "r²SCAN-D4": 0.58, "B2GP-PLYP-D3(BJ)": 0.7, "CCSD(T)": 0.7}, {"member": "e⁻ + SiF2ClBr → SiF2Cl + Br⁻ (X = F)", "ωB97M-V": 0.91, "PBE0-D3(BJ)": 0.8, "r²SCAN-D4": 0.74, "B2GP-PLYP-D3(BJ)": 0.85, "CCSD(T)": 0.89}, {"member": "e⁻ + SiClBrI2 → SiClI2 + Br⁻ (X = I)", "ωB97M-V": 0.44, "PBE0-D3(BJ)": 0.35, "r²SCAN-D4": 0.24, "B2GP-PLYP-D3(BJ)": 0.4, "CCSD(T)": 0.39}], "agreement": {"margin": 0.05, "all methods": {"on_each_member's_sign": {"agree": 3, "disagree": 0}, "on_each_pair's_order": {"agree": 3, "disagree": 0}}, "PBE0-D3(BJ) against ωB97M-V": {"on_each_member's_sign": {"agree": 3, "disagree": 0}, "on_each_pair's_order": {"agree": 3, "disagree": 0}, "mean_difference": -0.0933, "mean_absolute_difference_as_percent_of_the_mean_size": 13.5, "mean_absolute_difference_in_changes_between_members_as_percent_of_their_mean_size": 6.4}, "r²SCAN-D4 against ωB97M-V": {"on_each_member's_sign": {"agree": 3, "disagree": 0}, "on_each_pair's_order": {"agree": 3, "disagree": 0}, "mean_difference": -0.173, "mean_absolute_difference_as_percent_of_the_mean_size": 25.0, "mean_absolute_difference_in_changes_between_members_as_percent_of_their_mean_size": 10.6}, "B2GP-PLYP-D3(BJ) against ωB97M-V": {"on_each_member's_sign": {"agree": 3, "disagree": 0}, "on_each_pair's_order": {"agree": 3, "disagree": 0}, "mean_difference": -0.0433, "mean_absolute_difference_as_percent_of_the_mean_size": 6.3, "mean_absolute_difference_in_changes_between_members_as_percent_of_their_mean_size": 6.4}, "CCSD(T) against ωB97M-V": {"on_each_member's_sign": {"agree": 3, "disagree": 0}, "on_each_pair's_order": {"agree": 3, "disagree": 0}, "mean_difference": -0.0333, "mean_absolute_difference_as_percent_of_the_mean_size": 4.8, "mean_absolute_difference_in_changes_between_members_as_percent_of_their_mean_size": 6.4}}}, {"quantity": "the threshold at 0 K of dissociative ionisation, in eV", "methods_and_checks": ["A threshold is the least energy that an electron has to bring for the parts at rest, with no barrier or resonance calculated, and a negative one means that the step gives out energy. Single points in PySCF, in a triple-zeta basis with diffuse functions (quadruple zeta for CCSD(T)), on ωB97X-D3(BJ) structures, with a shared spin–orbit shift and, unless the value is vertical, zero-point energy. A member may never have been made. Each ion has the lowest form that any start reached. Other isomers weren't searched for, and may lie lower. The check that follows covers only the members that are marked as within it. On 16 measured thresholds of dissociative ionisation (of halomethanes, three hydrides and three carbonyls), ωB97M-V is off by a mean of 0.25 eV (2.1%), which passes the limit of 3% that was set beforehand, as do its trends."], "members": [{"member": "e⁻ + SiH2ClBr → SiH2Cl⁺ + Br + 2 e⁻ (X = H)", "ωB97M-V": 11.72, "PBE0-D3(BJ)": 11.89, "r²SCAN-D4": 11.94, "B2GP-PLYP-D3(BJ)": 11.75, "CCSD(T)": 11.81}, {"member": "e⁻ + SiF2ClBr → SiF2Cl⁺ + Br + 2 e⁻ (X = F)", "ωB97M-V": 12.59, "PBE0-D3(BJ)": 12.73, "r²SCAN-D4": 12.76, "B2GP-PLYP-D3(BJ)": 12.62, "CCSD(T)": 12.67}, {"member": "e⁻ + SiClBrI2 → SiClI2⁺ + Br + 2 e⁻ (X = I)", "ωB97M-V": 11.03, "PBE0-D3(BJ)": 11.08, "r²SCAN-D4": 11.06, "B2GP-PLYP-D3(BJ)": 10.98, "CCSD(T)": 11.02}], "agreement": {"margin": 0.05, "all methods": {"on_each_member's_sign": {"agree": 3, "disagree": 0}, "on_each_pair's_order": {"agree": 3, "disagree": 0}}, "PBE0-D3(BJ) against ωB97M-V": {"on_each_member's_sign": {"agree": 3, "disagree": 0}, "on_each_pair's_order": {"agree": 3, "disagree": 0}, "mean_difference": 0.12, "mean_absolute_difference_as_percent_of_the_mean_size": 1.0, "mean_absolute_difference_in_changes_between_members_as_percent_of_their_mean_size": 7.7}, "r²SCAN-D4 against ωB97M-V": {"on_each_member's_sign": {"agree": 3, "disagree": 0}, "on_each_pair's_order": {"agree": 3, "disagree": 0}, "mean_difference": 0.14, "mean_absolute_difference_as_percent_of_the_mean_size": 1.2, "mean_absolute_difference_in_changes_between_members_as_percent_of_their_mean_size": 12.2}, "B2GP-PLYP-D3(BJ) against ωB97M-V": {"on_each_member's_sign": {"agree": 3, "disagree": 0}, "on_each_pair's_order": {"agree": 3, "disagree": 0}, "mean_difference": 0.00333, "mean_absolute_difference_as_percent_of_the_mean_size": 0.3, "mean_absolute_difference_in_changes_between_members_as_percent_of_their_mean_size": 5.1}, "CCSD(T) against ωB97M-V": {"on_each_member's_sign": {"agree": 3, "disagree": 0}, "on_each_pair's_order": {"agree": 3, "disagree": 0}, "mean_difference": 0.0533, "mean_absolute_difference_as_percent_of_the_mean_size": 0.5, "mean_absolute_difference_in_changes_between_members_as_percent_of_their_mean_size": 6.4}}}, {"quantity": "the threshold at 0 K of dissociative attachment, with the electron on what remains, in eV", "methods_and_checks": ["A threshold is the least energy that an electron has to bring for the parts at rest, with no barrier or resonance calculated, and a negative one means that the step gives out energy. Single points in PySCF, in a triple-zeta basis with diffuse functions (quadruple zeta for CCSD(T)), on ωB97X-D3(BJ) structures, with a shared spin–orbit shift and, unless the value is vertical, zero-point energy. A member may never have been made. Each ion has the lowest form that any start reached. Other isomers weren't searched for, and may lie lower. Thresholds of attachment aren't checked against measurements."], "members": [{"member": "e⁻ + SiH2ClBr → SiH2Cl⁻ + Br (X = H)", "ωB97M-V": 2.04, "PBE0-D3(BJ)": 2.16, "r²SCAN-D4": 2.22, "B2GP-PLYP-D3(BJ)": 2.19, "CCSD(T)": 2.11}, {"member": "e⁻ + SiF2ClBr → SiF2Cl⁻ + Br (X = F)", "ωB97M-V": 1.38, "PBE0-D3(BJ)": 1.54, "r²SCAN-D4": 1.67, "B2GP-PLYP-D3(BJ)": 1.53, "CCSD(T)": 1.52}, {"member": "e⁻ + SiClBrI2 → SiClI2⁻ + Br (X = I)", "ωB97M-V": 0.4, "PBE0-D3(BJ)": 0.56, "r²SCAN-D4": 0.61, "B2GP-PLYP-D3(BJ)": 0.55, "CCSD(T)": 0.48}], "agreement": {"margin": 0.05, "all methods": {"on_each_member's_sign": {"agree": 3, "disagree": 0}, "on_each_pair's_order": {"agree": 3, "disagree": 0}}, "PBE0-D3(BJ) against ωB97M-V": {"on_each_member's_sign": {"agree": 3, "disagree": 0}, "on_each_pair's_order": {"agree": 3, "disagree": 0}, "mean_difference": 0.147, "mean_absolute_difference_as_percent_of_the_mean_size": 11.5, "mean_absolute_difference_in_changes_between_members_as_percent_of_their_mean_size": 2.4}, "r²SCAN-D4 against ωB97M-V": {"on_each_member's_sign": {"agree": 3, "disagree": 0}, "on_each_pair's_order": {"agree": 3, "disagree": 0}, "mean_difference": 0.227, "mean_absolute_difference_as_percent_of_the_mean_size": 17.8, "mean_absolute_difference_in_changes_between_members_as_percent_of_their_mean_size": 6.7}, "B2GP-PLYP-D3(BJ) against ωB97M-V": {"on_each_member's_sign": {"agree": 3, "disagree": 0}, "on_each_pair's_order": {"agree": 3, "disagree": 0}, "mean_difference": 0.15, "mean_absolute_difference_as_percent_of_the_mean_size": 11.8, "mean_absolute_difference_in_changes_between_members_as_percent_of_their_mean_size": 0.0}, "CCSD(T) against ωB97M-V": {"on_each_member's_sign": {"agree": 3, "disagree": 0}, "on_each_pair's_order": {"agree": 3, "disagree": 0}, "mean_difference": 0.0967, "mean_absolute_difference_as_percent_of_the_mean_size": 7.6, "mean_absolute_difference_in_changes_between_members_as_percent_of_their_mean_size": 4.3}}}]}